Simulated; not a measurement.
{"formula": "AgZnRuF6", "space_group": "P-31c", "property": "refractive index and optical absorption", "method": {"name": "r²SCAN by independent particles, moved to HSE06's gap, without excitons, local fields, phonons or spin–orbit coupling", "program": "dft", "known_error": "We have no test on magnets, and in our tests on 54 other crystals with direct gaps over 1.2 eV, it missed the refractive index measured below the gap by 3% on average."}, "notes": ["The onsets share the error of HSE06's gap. In our one test on a magnet of a 4d or 5d metal HSE06's gap was about 2 eV wider than the measured one, and in 44 magnetic insulators of 3d metals it missed by 0.7 eV on average.", "The remaining notes are on the crystal's structure and ground state.", "r²SCAN can choose the wrong magnetic order, or give one to a crystal that really has none."], "caution": "Some of these results are doubtful; see the notes after them.", "structure": {"cell": {"a": 5.374, "c": 10.236}, "sites": [["Ag", "2b", 0, 0, 0], ["Zn", "2c", "1/3", "2/3", 0.25], ["Ru", "2d", "2/3", "1/3", 0.25], ["F", "12i", 0.0048, 0.3593, 0.6473]], "relaxed_in": "r²SCAN", "starting_structure": "a calculated one from the Alexandria database"}, "values": {"refractive_index_at_long_wavelengths": 1.63, "electronic_permittivity": 2.66, "refractive_index_at_589_nm": 1.66, "refractive_index_at_589_nm_by_polarisation": {"across c": 1.68, "along c": 1.63}, "birefringence_at_long_wavelengths": 0.045, "birefringence_at_589_nm": 0.052, "abbe_number": null, "onset_of_direct_absorption_at_1_per_μm_eV": 2.68, "onset_above_band_gap_eV": 0.01, "onset_of_direct_absorption_at_10_per_μm_eV": 5.28, "direct_absorption_at_589_nm_per_μm": 0, "efficiency_of_an_ideal_solar_cell_0.5_μm_thick_by_direct_absorption_percent": 4.8}, "ground_state": {"method": "r²SCAN", "program": "dft", "energy_above_hull_meV_per_atom": 54, "magnetic_order": "antiferromagnetic", "kind_of_order_is_decided_in_this_method": false}, "notes_on_the_results": {"notes": ["Every transition is moved up by 1.87 eV, which makes the least direct gap 2.67 eV, as in HSE06. That is also its band gap.", "The transition across r²SCAN's least direct gap, at Γ, is forbidden or nearly so: its Kane energy 2|p|²/m is under 0.01 eV. No transition at that point up to 3.0 eV higher has a mean Kane energy of 1 eV.", "Some polarisation reaches 1 per μm at 2.67 eV, and each has done so by 3.24 eV. But they don't all reach it at once until 3.82 eV. By axis, it is first reached at 2.67 eV across c and 3.24 eV along c.", "Up to 10 eV, the mean ε₂, smoothed by 0.1 eV, has 6 peaks, of which the lowest in energy and the most prominent are 0.32 at 3.9 eV, 1.4 at 5.6 eV, 0.99 at 7.7 eV and 5.1 at 9.6 eV.", "The mean index rises by 0.0367 from 656 to 486 nm, for an Abbe number of 18.0, which doesn't count, since the crystal absorbs at or near those wavelengths.", "Sunlight (AM1.5G) offers 4.3 mA/cm² above the band gap of 2.67 eV, of which a film 500 nm thick on a mirror, with no reflection at its front, absorbs 2.2. With only the radiative loss of a perfect absorber with that gap, a film's efficiency would be 4.8%. That is as uncertain as the absorption near the edge.", "The shift exceeds the gap that it corrects, so the strength of the absorption near the edge is uncertain. Where that absorption is strong, the index is uncertain too, even at long wavelengths. In a magnet one shift for all transitions is crude, and those within an ion's own shell, which colour many such crystals, are missing.", "The remaining notes are on the crystal's structure and ground state.", "The magnetic order is undecided, since the states that were compared may fill their orbitals differently.", "Without a U, the gap in r²SCAN of a compound with moments on an open d shell can be several times too narrow.", "The ground state leaves out spin–orbit coupling, which is strong on Ru, and can change or remove the moments, and with them the order and any gap."]}, "run_times": {"this_property": ["HSE06 single point with band energies (18 atoms, 30 k-points, bands at 4 k-points, spin-polarised): 79 s on 16 vCPUs (AMD EPYC).", "r²SCAN single point with independent-particle optics (18 atoms, 168 k-points, 84-point k-mesh for the optics, 154 bands, k·p interpolation between the k-points, spin-polarised): 1.7 min on 16 vCPUs (AMD EPYC).", "r²SCAN single point with independent-particle optics (18 atoms, 168 k-points, 1 k-point for the optics, 34 empty bands, spin-polarised): 8.9 min on 16 vCPUs (AMD EPYC).", "Together these used 3.2 vCPU-hours."]}}